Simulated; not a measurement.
{"formula": "MoNiPt", "space_group": "Imm2", "property": "electric field gradients and quadrupole couplings", "method": {"name": "r²SCAN", "program": "our DFT code", "known_error": "These runs use's own PAW data, which differ from the ground state's."}, "notes": ["The gradients are for atoms at rest. Vzz is the tensor's principal value of largest size. A coupling is the size of eQVzz/h, for the isotope's tabulated quadrupole moment Q (Stone, IAEA, INDC(NDS)-0833, 2021).", "Spin–orbit coupling is left out, which can move the gradients at and beside Pt. In our tests it moved some heavy elements' by next to nothing, and Bi's in Bi₂Se₃ by over half.", "We haven't compared a gradient at Pt with measurement, so the known error doesn't cover it."], "caution": "Some of these results are doubtful; see the notes after them.", "structure": {"cell": {"a": 2.709, "b": 3.772, "c": 8.024}, "sites": [["Mo", "2a", 0, 0, 0], ["Ni", "2a", 0, 0, 0.3421], ["Pt", "2a", 0, 0, 0.6735]], "relaxed_in": "r²SCAN", "starting_structure": "a calculated one from the Alexandria database"}, "values": {"sites": {"Mo": {"Vzz_1e21_V_per_m2": 1.17, "asymmetry": 0.17, "isotope": "95Mo", "quadrupole_coupling_size_MHz": 0.624, "highest_NQR_line_MHz": 0.186}, "Ni": {"Vzz_1e21_V_per_m2": -2.58, "asymmetry": 0.72, "isotope": "61Ni", "quadrupole_coupling_size_MHz": 10.1, "highest_NQR_line_MHz": 5.48}, "Pt": {"Vzz_1e21_V_per_m2": -5.83, "asymmetry": 0.33, "Vzz_axis": "along a (towards a neighbouring Pt)"}}}, "ground_state": {"method": "r²SCAN", "program": "our DFT code", "energy_above_hull_meV_per_atom": 10, "magnetic_order": "none"}, "notes_on_the_results": {"notes": ["By Löwdin's projections in our DFT code, Pt's d orbitals hold 8.84 electrons, and dxy + dx²−y² − (dxz + dyz)/2 − dz² is −0.05, with z along the axis of Vzz. These counts move charge from anions to cations, so they compare only between sites with like neighbours, and to about 0.03 electron. A positive imbalance makes Vzz more positive, but uneven p orbitals, which aren't counted, often outweigh it.", "The gradient at Pt is what is left of large parts that cancel.", "The gradient at Ni is less sure than the known error says. In our repeats of gradients over 0.3 × 10²¹ V/m² that passed our other checks, our DFT code's and VASP's sizes differed by over a quarter at 17 of 48 sites of Ni, against 4% of the sites of most other elements.", "At Mo and Ni, a coarser mesh of k-points may change the gradient by up to a quarter, or by 0.04 × 10²¹ V/m² where it is small."]}, "run_times": {"this_property": ["Our DFT code, r²SCAN single point with electric field gradients (3 atoms, 24,000 k-points): 4.3 min on 4 vCPUs (Intel Xeon).", "Our DFT code, r²SCAN single point with electric field gradients on a coarser k-mesh as a check (3 atoms, 9,000 k-points): 50 s on 4 vCPUs (Intel Xeon).", "Our DFT code, r²SCAN single point (3 atoms, 5,488 k-points): 50 s on 4 vCPUs (AMD EPYC).", "Together these used 24 vCPU-minutes."]}}